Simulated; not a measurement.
{"title": "Later ligand exchange, on hydroxylated rutile SnO₂(110), with 4.7 terminal OH and 4.7 bridging OH per nm²: first SnI₄ binds at O–H and loses I as HI; and in this step the grafted group loses I as HI to another O–H", "sort": "later ligand exchange", "process": "Steps of this sort occur in a precursor's half-cycle of atomic layer deposition. These molecules and this surface are one of many combinations that were calculated for comparison, and need not be a working process.", "equation": "O–H* + O–SnI₃* → (O)₂SnI₂* + HI", "notation": "A star marks what is bound to the surface. The atoms before a grafted atom count the surface's hydrogens that its ligands have taken, and it may be bonded to more.", "surface": "hydroxylated rutile SnO₂(110), with 4.7 terminal OH and 4.7 bridging OH per nm², carrying the product of O–H* + SnI₄ → O–SnI₃* + HI. Its Sn atom is bonded to one O and one OH of the face's own", "molecules": ["SnI₄, tin tetraiodide", "HI, hydrogen iodide"], "series": [{"series": "on several surfaces: first SnI₄ binds at X–H and loses I as HI; and in this step the grafted group loses I as HI to another X–H", "what_changes": "the surface", "here": "hydroxylated rutile SnO₂(110), with 4.7 terminal OH and 4.7 bridging OH per nm²"}, {"series": "on hydroxylated rutile SnO₂(110), with 4.7 terminal OH and 4.7 bridging OH per nm²: first SnL₄ binds at O–H and loses L as HL; and in this step the grafted group loses L as HL to another O–H", "what_changes": "the ligand L", "here": "I"}, {"series": "on hydroxylated rutile SnO₂(110), with 4.7 terminal OH and 4.7 bridging OH per nm²: SnI₄ loses one I after another, the first as it arrives from the gas", "what_changes": "the number of ligands already lost", "here": 1}], "method": {"slab": "The slab was cut from the bulk crystal, with 4 trilayers, of which the lowest 2 are held. Water was split on it, at places that were sought with the learned potential PET-MAD and ranked in r²SCAN+rVV10. Its back has the same ending, which is held too. The cell has r²SCAN+rVV10's own lattice constants. Binding on this face changes with the number of layers. On the bare slab, split water is bound about 0.1 eV (6%) more weakly than with five or six. For this record DFT relaxed all but the 90 held atoms of the slab's 183 (Sn₄₉H₂₃O₁₀₈I₃), in a periodic cell of 11.71 by 11.71 Å at 70° (1.29 nm²) that is 30 Å high.", "dft": "Plane-wave PAW DFT in our DFT code, with a cutoff of 540 eV (around which the plane waves fade out), the Γ point alone, Gaussian smearing of 0.01 eV and a dipole correction. Each gas is one molecule in a box, at the same cutoff. Structures were converged on r²SCAN+rVV10's own forces, to 0.03 eV/Å unless a doubt says otherwise, by our optimiser, in which a learned potential only chooses the next point. Each energy is then a single point with a search for lower electronic states, magnetic ones included. The values in HSE06-D3(BJ), rev-vdW-DF2 and RPBE are such single points on r²SCAN+rVV10's structures, and not those methods' own minima or saddles. RPBE has no dispersion term, so can put a state that dispersion binds, as it does a large adsorbed molecule, far too high.", "search": "Paths were searched with the potential PET-MAD (PET-MAD-S 1.6, learned from r²SCAN without spin), with D3(BJ) added. From 30 choices of reacting atoms it relaxed 215 poses with the bonds half made, tried to climb from 32 of them to saddles, and drove the bonds from 20 other starts, and found 14 paths, repeats included. The choices were of these sorts: at an OH bonded to two Sn, with that group's own hydrogen; at an OH bonded to one Sn, with that group's own hydrogen; at an OH bonded to two Sn, with the proton of a neighbour, an OH bonded to two Sn; at an O atom bonded to three Sn, with the proton of a neighbour, an OH bonded to one Sn; at an O atom bonded to three Sn, with the proton of a neighbour, an OH bonded to two Sn. A second learned potential made 160 further searches for saddles. The path that is given began as the second potential's proposal. 7 of the lowest paths were then tried in DFT. The record gives one that runs downhill from the gas if there is one, and otherwise the lowest, preferring those without side reactions. Each saddle has a negative curvature in DFT, and was followed down on both sides. A lower path, or another reaction altogether, may exist.", "zero_point_terms": "They are harmonic, from the vibrations of 10 atoms at and around the reacting bonds, with all the others held. Each is for r²SCAN+rVV10's own states, and needn't suit a method whose value is between others.", "warnings": "The optimiser's points go through the program's interface for dynamics, which can warn of a trajectory's energy whenever the search jumps to an unrelated structure. A real change of electronic state at a given structure shows against its single point, and is then listed as a doubt."}, "known_errors": ["This sort of step missed our check against measurements. Against 4 measured apparent activation energies, of silanes with silica's OH and of water with Al–CH₃, with zero-point terms added, r²SCAN+rVV10 was off by 0.27 eV on average (31% of their mean size), and too low in 2. On the same structures the error was 0.26 eV (30%) in HSE06-D3(BJ), 0.28 eV (33%) in rev-vdW-DF2, 0.48 eV (56%) in RPBE. Of 5 differences over 0.3 eV between those cases, r²SCAN+rVV10 had the right sign in 3, and was off by 0.45 eV (55%) on average. One reference was measured in supercritical CO₂, and one is our slope through two measured rates. No barrier of a metal precursor, or on a nitride, was checked. As a rough test of energies, one molecule's ligand exchanges in r²SCAN+rVV10 released this share of a whole cycle's measured heat, which includes the film's condensation: 72% for Al₂O₃.", "In 97 random steps of this kind, searched with one potential, a second search with twice the tries found a path more than 0.1 eV lower, or one with no barrier, in 16, where barriers averaged 0.9 eV. Three slower ones hadn't ended, and neither search can find a mechanism that wasn't among its routes.", "On our structures, mostly of non-metals, VASP's single points repeated 133 of r²SCAN+rVV10's barriers to 0.008 eV on average (1% of their mean size), and 159 reaction energies to 0.012 eV (1%). A finer k-mesh moved such values by under 0.01 eV on average (under 1%), and by 0.17 eV at most.", "Energies are electronic ones, extrapolated to no smearing, with no zero-point, thermal or entropy terms and no spin–orbit coupling. They hold for this slab and coverage, and the slab's size wasn't varied for this case."], "doubts": ["Some of these results are doubtful; see the notes after them."], "reacting_bonds": {"site_and_mechanism": "at an OH bonded to one Sn, with that group's own hydrogen", "bonds_to_form": ["H176–I181", "Sn180–O169"], "bonds_to_break": ["O169–H176"], "bonds_free_to_break_or_stay": ["Sn180–I181"]}, "outcome": "Two saddles were found on the path. The path's largest rise is from the surface before the step to the products apart.", "values": [{"quantity": "barrier", "definition": "The energy of saddle 2 less that of the surface before the step. It's the path's largest rise from a minimum to a later saddle.", "eV": {"r²SCAN+rVV10": 1.18, "HSE06-D3(BJ)": 1.22, "rev-vdW-DF2": 1.07, "RPBE": 1.15}, "agreement": "The slab's 3 methods with dispersion span 0.15 eV, or 13% of r²SCAN+rVV10's value.", "zero_point_term_to_add_eV": {"r²SCAN+rVV10": -0.13}}, {"quantity": "reverse barrier", "definition": "The energy of saddle 1 less that of intermediate 1. It's the largest such rise on the way back from the path's end. In HSE06-D3(BJ), rev-vdW-DF2 and RPBE, another of the path's saddles or minima gives a larger value, which is the one given.", "eV": {"r²SCAN+rVV10": 0.04, "HSE06-D3(BJ)": 0.03, "rev-vdW-DF2": 0.05, "RPBE": 0.08}, "agreement": "The slab's 3 methods with dispersion span 0.02 eV.", "zero_point_term_to_add_eV": {"r²SCAN+rVV10": -0.01}}, {"quantity": "largest rise", "definition": "Each method's own largest rise from one state to a later one, between the reactants and the products, among the states that it calculated. In r²SCAN+rVV10 it's from the surface before the step to the products apart.", "eV": {"r²SCAN+rVV10": 1.43, "HSE06-D3(BJ)": 1.57, "rev-vdW-DF2": 1.27, "RPBE": 1.15}, "agreement": "The slab's 3 methods with dispersion span 0.30 eV, or 21% of r²SCAN+rVV10's value.", "zero_point_term_to_add_eV": {"r²SCAN+rVV10": -0.15}}, {"quantity": "reaction energy", "definition": "The energy of the products apart less that of the surface before the step. It's negative where the step releases energy. The surface after was relaxed from this path's end, and may not be in its lowest form.", "eV": {"r²SCAN+rVV10": 1.43, "HSE06-D3(BJ)": 1.57, "rev-vdW-DF2": 1.27, "RPBE": 0.88}, "agreement": "The slab's 3 methods with dispersion agree on the sign, and span 0.30 eV, or 21% of r²SCAN+rVV10's value. RPBE, without dispersion, has the same sign as r²SCAN+rVV10.", "zero_point_term_to_add_eV": {"r²SCAN+rVV10": -0.15}}, {"quantity": "reaction energy before anything leaves", "definition": "The energy of the path's end less that of the surface before the step.", "eV": {"r²SCAN+rVV10": 1.15, "HSE06-D3(BJ)": 1.19, "rev-vdW-DF2": 1.02, "RPBE": 1.07}, "agreement": "The slab's 3 methods with dispersion agree on the sign, and span 0.17 eV, or 15% of r²SCAN+rVV10's value. RPBE, without dispersion, has the same sign as r²SCAN+rVV10.", "zero_point_term_to_add_eV": {"r²SCAN+rVV10": -0.12}}, {"quantity": "desorption energy of what leaves", "definition": "The energy of the products apart less that of the path's end. It includes the surface's relaxation afterwards, and no barrier to it was searched for.", "eV": {"r²SCAN+rVV10": 0.28, "HSE06-D3(BJ)": 0.39, "rev-vdW-DF2": 0.24, "RPBE": -0.19}, "agreement": "The slab's 3 methods with dispersion agree on the sign, and span 0.15 eV, or 54% of r²SCAN+rVV10's value. RPBE, without dispersion, has the opposite sign to r²SCAN+rVV10.", "zero_point_term_to_add_eV": {"r²SCAN+rVV10": -0.03}}], "rate_constants": {"about": "log₁₀ of rates in s⁻¹ over one saddle at one site, by harmonic transition-state theory. Each takes its method's energies, and r²SCAN+rVV10's quantum vibrations of the atoms that the zero-point terms cover, with those under 50 cm⁻¹ raised to that. The spread is that of the methods with dispersion. It isn't the whole error, since tunnelling, other paths, anharmonic motion and the other atoms' entropy are left out. None is given where a barrier is too low for the theory, or from a molecule that the method binds by under 3kT. They haven't been checked against measurements, and aren't rates of growth or etching.", "tables": [{"of": "From the surface before the step over saddle 2. The products lie above this saddle, so the whole step can be far slower.", "rates": [{"celsius": 100, "log10_per_second": {"r²SCAN+rVV10": -1.2, "HSE06-D3(BJ)": -1.8, "rev-vdW-DF2": 0.2, "RPBE": -0.8}, "spread_in_decades": 2.0}, {"celsius": 200, "log10_per_second": {"r²SCAN+rVV10": 1.9, "HSE06-D3(BJ)": 1.4, "rev-vdW-DF2": 3.0, "RPBE": 2.1}, "spread_in_decades": 1.6}, {"celsius": 300, "log10_per_second": {"r²SCAN+rVV10": 3.8, "HSE06-D3(BJ)": 3.5, "rev-vdW-DF2": 4.8, "RPBE": 4.1}, "spread_in_decades": 1.3}, {"celsius": 400, "log10_per_second": {"r²SCAN+rVV10": 5.2, "HSE06-D3(BJ)": 4.9, "rev-vdW-DF2": 6.0, "RPBE": 5.5}, "spread_in_decades": 1.1}]}]}, "notes": ["A separate search over sites and conformers found no product of this equation alone that lies more than 0.05 eV below this path's."], "states": {"about": "All of these are r²SCAN+rVV10's, unless a key names another method. An atom's number is its place in the cell, and a bonded neighbour is any atom within about 1.3 times the sum of the covalent radii, which at a saddle can be a mere contact. Energies count from the surface before the step, with any arriving gas far away. An imaginary wavenumber is from DFT's curvature along a direction that the optimiser's model gave, so its size is a lower limit. Stiff vibrations are the harmonic ones above 1300 cm⁻¹, of the atoms around the reacting bonds alone. A slab's gap and edges are those of the whole thin slab at its k-points, surface states and underside included, so they aren't the material's own. Where a molecule has no bound empty level, its LUMO is a state of its box. The dipole is the whole cell's, and is positive where its positive end is on top.", "in_order": [{"state": "the surface before the step", "is": "a minimum", "energy_eV": 0.0, "lengths_Å": {"H176–I181": 2.92, "Sn180–O169": 4.84, "O169–H176": 0.97, "Sn180–I181": 2.78}, "stiff_vibrations_per_cm": [3673, 3695], "bonded_neighbours_Å": {"O169": "H176 0.97, Sn139 2.02", "H176": "O169 0.97", "Sn180": "O171 1.96, O174 2.29, I182 2.70, I183 2.74, I181 2.78", "I181": "Sn180 2.78"}, "bader_charges_e": {"O169": -1.25, "H176": 0.59, "Sn180": 1.77, "I181": -0.43}, "gap_eV": {"r²SCAN+rVV10": 0.98, "HSE06-D3(BJ)": 1.58}, "band_edges_from_the_vacuum_eV": {"r²SCAN+rVV10": {"highest_filled": -6.74, "lowest_empty": -5.76}, "HSE06-D3(BJ)": {"highest_filled": -7.17, "lowest_empty": -5.59}}, "dipole_e_Å": -0.41}, {"state": "the path's start", "is": "a minimum", "energy_eV": 0.0, "lengths_Å": {"H176–I181": 2.85, "Sn180–O169": 4.82, "O169–H176": 0.97, "Sn180–I181": 2.77}}, {"state": "saddle 1", "is": "a saddle", "energy_eV": 0.37, "lengths_Å": {"H176–I181": 2.98, "Sn180–O169": 2.89, "O169–H176": 0.97, "Sn180–I181": 2.7}, "angles_deg": {"O169–H176–I181": 106, "Sn180–I181–H176": 69, "H176–O169–Sn180": 102, "I181–Sn180–O169": 74}, "imaginary_wavenumber_per_cm": 12, "stiff_vibrations_per_cm": [3709, 3776], "bonded_neighbours_Å": {"O169": "H176 0.97, Sn139 2.05", "H176": "O169 0.97", "Sn180": "O171 1.94, I183 2.69, I182 2.70, I181 2.70", "I181": "Sn180 2.70"}, "bader_charges_e": {"O169": -1.25, "H176": 0.57, "Sn180": 1.67, "I181": -0.32}, "gap_eV": {"r²SCAN+rVV10": 1.25, "HSE06-D3(BJ)": 1.89}, "dipole_e_Å": -0.25, "other_bonds_since_the_reactants": "O174–Sn180 parted"}, {"state": "intermediate 1", "is": "a minimum", "energy_eV": 0.33, "lengths_Å": {"H176–I181": 2.71, "Sn180–O169": 2.33, "O169–H176": 0.97, "Sn180–I181": 2.78}, "stiff_vibrations_per_cm": [3656, 3710], "bonded_neighbours_Å": {"O169": "H176 0.97, Sn139 2.09, Sn180 2.33", "H176": "O169 0.97", "Sn180": "O171 1.97, O169 2.33, I183 2.70, I182 2.73, I181 2.78", "I181": "Sn180 2.78"}, "bader_charges_e": {"O169": -1.26, "H176": 0.58, "Sn180": 1.75, "I181": -0.38}, "gap_eV": {"r²SCAN+rVV10": 0.87, "HSE06-D3(BJ)": 1.49}, "dipole_e_Å": -0.46, "other_bonds_since_the_reactants": "O174–Sn180 parted"}, {"state": "saddle 2", "is": "a saddle", "energy_eV": 1.18, "lengths_Å": {"H176–I181": 1.63, "Sn180–O169": 1.97, "O169–H176": 2.35, "Sn180–I181": 4.43}, "angles_deg": {"O169–H176–I181": 146, "Sn180–I181–H176": 34, "H176–O169–Sn180": 96, "I181–Sn180–O169": 59}, "imaginary_wavenumber_per_cm": 63, "stiff_vibrations_per_cm": [2200, 3696], "bonded_neighbours_Å": {"O169": "Sn180 1.97, Sn139 2.02", "H176": "I181 1.63", "Sn180": "O171 1.95, O169 1.97, I182 2.66, I183 2.67", "I181": "H176 1.63"}, "bader_charges_e": {"O169": -1.26, "H176": -0.02, "Sn180": 1.89, "I181": 0.03}, "gap_eV": {"r²SCAN+rVV10": 1.51, "HSE06-D3(BJ)": 2.17}, "dipole_e_Å": -0.13, "other_bonds_since_the_reactants": "O174–Sn180 parted"}, {"state": "the path's end", "is": "a minimum", "energy_eV": 1.15, "lengths_Å": {"H176–I181": 1.62, "Sn180–O169": 1.96, "O169–H176": 3.37, "Sn180–I181": 4.64}, "stiff_vibrations_per_cm": [2264, 3700], "bonded_neighbours_Å": {"O169": "Sn180 1.96, Sn139 2.02", "H176": "I181 1.62", "Sn180": "O171 1.95, O169 1.96, I182 2.66, I183 2.67", "I181": "H176 1.62"}, "bader_charges_e": {"O169": -1.26, "H176": -0.03, "Sn180": 1.89, "I181": 0.05}, "gap_eV": {"r²SCAN+rVV10": 1.55, "HSE06-D3(BJ)": 2.21}, "dipole_e_Å": -0.12, "other_bonds_since_the_reactants": "O174–Sn180 parted"}, {"state": "the surface after the step", "is": "a minimum", "lengths_Å": {"Sn180–O169": 1.97}, "stiff_vibrations_per_cm": [3699], "bonded_neighbours_Å": {"O169": "Sn180 1.97, Sn139 2.03", "Sn180": "O171 1.95, O169 1.97, I182 2.66, I183 2.67"}, "bader_charges_e": {"O169": -1.27, "Sn180": 1.89}, "gap_eV": {"r²SCAN+rVV10": 1.78, "HSE06-D3(BJ)": 2.43}, "band_edges_from_the_vacuum_eV": {"r²SCAN+rVV10": {"highest_filled": -7.14, "lowest_empty": -5.36}, "HSE06-D3(BJ)": {"highest_filled": -7.58, "lowest_empty": -5.15}}, "dipole_e_Å": -0.12, "other_bonds_since_the_reactants": "O174–Sn180 parted"}, {"state": "the leaving gas", "is": "a molecule of HI", "lengths_Å": {"H176–I181": 1.61}, "stiff_vibrations_per_cm": [2320], "bonded_neighbours_Å": {"H176": "I181 1.61", "I181": "H176 1.61"}, "bader_charges_e": {"H176": -0.06, "I181": 0.06}, "homo_lumo_gap_eV": {"r²SCAN+rVV10": 5.62, "HSE06-D3(BJ)": 6.2}}]}, "structures": {"about": "Positions in Å of the reacting groups and the atoms that hold them, with the vacuum along +z. The slab is periodic in its plane, so two bonded atoms may be printed a cell apart. The minima and saddles are r²SCAN+rVV10's.", "the path's start": "Sn139 7.12 0.98 18.52; O169 6.92 1.52 20.46; O171 4.11 -0.48 20.42; O174 1.80 -2.27 20.52; H176 6.57 0.82 21.03; Sn180 3.53 -1.57 21.96; I181 5.92 -0.91 23.21; I182 3.41 -4.14 22.81; I183 1.65 -0.06 23.17", "saddle 1": "Sn139 7.11 0.97 18.51; O169 6.67 1.35 20.47; O171 4.23 -0.39 20.43; O174 1.49 -2.22 20.44; H176 7.47 1.49 21.00; Sn180 5.19 -0.50 22.12; I181 7.79 -0.95 22.68; I182 4.02 -2.68 23.19; I183 4.39 1.74 23.35", "saddle 2": "Sn139 7.14 0.96 18.52; O169 6.95 1.21 20.52; O171 4.24 -0.40 20.46; O174 1.49 -2.24 20.45; H176 8.92 0.50 21.59; Sn180 5.73 0.11 21.61; I181 9.94 0.72 22.83; I182 6.74 -2.01 22.85; I183 4.73 1.90 23.32", "the path's end": "Sn139 7.13 0.97 18.52; O169 6.89 1.30 20.50; O171 4.25 -0.39 20.46; O174 1.49 -2.24 20.45; H176 9.58 -0.26 21.76; Sn180 5.74 0.16 21.60; I181 10.15 0.73 22.91; I182 6.86 -1.93 22.82; I183 4.67 1.88 23.34"}, "notes_on_the_results": {"doubts": ["Another proposed path, which might be lower, came to nothing in DFT. It reacted in another way first.", "At saddle 2 none of the step's own bonds is clearly forming or breaking: each is either well beyond a bond's length or little changed by the unstable mode, in which H176 moves most. So it's either a very loose saddle or that of another motion on the way, such as a group's turning. Values that rest on it are this path's, and a better path may lie lower."]}, "run_times": ["search for the lowest product with the learned potential PET-MAD and D3(BJ), 2 runs (183 to 185 atoms): 671 to 928 s each on 16 vCPUs (AMD EPYC).", "first guesses at the step's saddles with the learned potential PET-MAD and D3(BJ), 2 runs (183 to 185 atoms): 543 to 826 s each on 16 vCPUs (AMD EPYC, Intel Xeon).", "relaxations with a learned potential, and not DFT, 2 runs (181 to 183 atoms): 30 to 53 s each on one shared H100.", "checks of the proposed structures with the learned potential PET-MAD and D3(BJ), 3 runs (183 to 185 atoms): 62 to 186 s each on 8 vCPUs (AMD EPYC, Intel Xeon).", "r²SCAN+rVV10 relaxation in our DFT code, with the learned potential PET-MAD choosing the steps, 11 runs (180 to 183 atoms): 51 to 128 s each on 16 vCPUs (AMD EPYC, Intel Xeon).", "r²SCAN+rVV10 single point in our DFT code, with a search for lower electronic states, 18 runs (180 to 183 atoms): 79 to 577 s each on 16 vCPUs (AMD EPYC, Intel Xeon).", "r²SCAN+rVV10 relaxation of a molecule in our DFT code, with the learned potential PET-MAD choosing the steps, 2 runs (2 to 5 atoms): 18 to 33 s each on 8 vCPUs (AMD EPYC, Intel Xeon).", "r²SCAN+rVV10 single point of a molecule in our DFT code, with a search for lower electronic states, 2 runs (2 to 5 atoms): 23 to 61 s each on 8 vCPUs (Intel Xeon).", "search for the step's paths with the learned potential PET-MAD and D3(BJ) (183 atoms): 4,602 s on 16 vCPUs (Intel Xeon).", "searches for saddles and their ends with a learned potential, and not DFT, 3 runs (183 atoms): 32 to 363 s each on one shared H100.", "turning groups about their bonds, with no energies: 4 s on 4 vCPUs (AMD EPYC).", "r²SCAN+rVV10 search for saddles and their ends in our DFT code, with the learned potential PET-MAD choosing the steps (183 atoms): 4,229 s on 16 vCPUs (Intel Xeon).", "rev-vdW-DF2 single point of a molecule in our DFT code, with a search for lower electronic states (2 atoms): 20 s on 8 vCPUs (AMD EPYC).", "RPBE single point of a molecule in our DFT code, with a search for lower electronic states (2 atoms): 8 s on 8 vCPUs (AMD EPYC).", "HSE06-D3(BJ) single point of a molecule in our DFT code, with a search for lower electronic states (2 atoms): 15 s on 8 vCPUs (AMD EPYC).", "rev-vdW-DF2 single point in our DFT code, with a search for lower electronic states, 2 runs (183 atoms): 128 to 129 s each on 16 vCPUs (AMD EPYC 9755, Intel Xeon).", "RPBE single point in our DFT code, with a search for lower electronic states, 2 runs (183 atoms): 77 to 104 s each on 16 vCPUs (AMD EPYC, Intel Xeon Platinum 8488C).", "HSE06-D3(BJ) single point in our DFT code, with a search for lower electronic states, 2 runs (183 atoms): 21 to 25 s each on one H100.", "rev-vdW-DF2 single points on 4 structures in our DFT code, with a search for lower electronic states (183 atoms): 360 s on 16 vCPUs (AMD EPYC).", "RPBE single points on 4 structures in our DFT code, with a search for lower electronic states (183 atoms): 239 s on 16 vCPUs (AMD EPYC).", "HSE06-D3(BJ) single points on 4 structures in our DFT code, with a search for lower electronic states (183 atoms): 1,800 s on 16 vCPUs (AMD EPYC).", "r²SCAN+rVV10 force constants by finite differences in our DFT code, 6 runs (181 to 183 atoms): 646 to 2,373 s each on 16 vCPUs (AMD EPYC, Intel Xeon).", "r²SCAN+rVV10 force constants by finite differences in our DFT code (2 atoms): 28 s on 8 vCPUs (AMD EPYC)."]}